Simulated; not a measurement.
{"formula": "Ti2GeC", "space_group": "P6_3/mmc", "property": "phonon-limited electrical resistivity", "method": {"name": "Harmonic phonons and their coupling to the electrons by linear response in r²SCAN, without spin–orbit coupling, and then the Boltzmann equation, whose result our own script scales to the converged plasma energy", "program": "dft", "known_error": "In our tests it gave 0.35 to 1.6 times the measured resistivities of 37 compounds, and typically 0.85 times."}, "notes": ["The mesh of phonons stands for a supercell 12 Å wide. The electrons' smearing of 0.4 eV, with which the phonons were calculated, can hide a weak charge-density wave. For the sums over the Fermi surface, the phonons and their coupling were interpolated onto a much denser mesh.", "The resistivity that is given without an axis is the inverse of the conductivity's mean over directions, the mean free path is a mean too, and the plasma energy a root mean square.", "The wire is a square one along the best of three directions at right angles, whose walls scatter every electron diffusely. Wires in other directions may differ: in our two tests on cubic metals, they gave up to 7% more in NiAl, and about twice as much in ReO₃.", "In our tests on 20 superconductors, λ in r²SCAN was typically 1.5 times the value inferred from experiment."], "caution": "Some of these results are doubtful; see the notes after them.", "values": {"resistivity_300K_microohm_cm": 19, "resistivity_by_axis_300K_microohm_cm": {"a": 17, "c": 23}, "resistivity_rise_300K_percent_per_K": 0.4, "resistivity_77K_microohm_cm": 2.4, "resistivity_of_8nm_wire_along_best_of_three_axes_300K_microohm_cm": 28, "current_weighted_mean_free_path_300K_nm": 7.4, "drude_lifetime_300K_fs": 12, "electronic_thermal_conductivity_by_wiedemann_franz_300K_W_per_m_K": 39, "plasma_energy_eV": 4.7, "plasma_energy_by_axis_eV": {"a": 5.0, "c": 4.0}, "root_mean_square_fermi_speed_1e6_m_per_s": 0.51, "states_of_both_spins_at_fermi_level_per_eV_per_atom": 0.42, "electron_phonon_coupling_lambda": 0.36, "transport_electron_phonon_coupling": 0.43, "phonon_energy_below_which_half_of_the_transport_coupling_lies_meV": 22, "phonon_energy_below_which_half_of_the_resistivity_at_77K_lies_meV": 12}, "measured": ["Measured: resistivity 30 μΩ cm (211 MAX phase, 300 K)."], "structure": {"cell": {"a": 3.084, "c": 12.912}, "sites": [["Ti", "4f", "1/3", "2/3", 0.5893], ["Ge", "2c", "1/3", "2/3", 0.25], ["C", "2a", 0, 0, 0]], "relaxed_in": "r²SCAN", "starting_structure": "a calculated one from the Materials Project"}, "ground_state": {"method": "r²SCAN", "program": "dft", "energy_above_hull_meV_per_atom": 0, "magnetic_order": "none"}, "notes_on_the_results": {"notes": ["The density of states is averaged over much less than 0.1 eV, and a mean over that range differs from it.", "In μΩ cm, the resistivity is 1207 times the transport coupling, λ_tr, over the square of the plasma energy in eV, times 0.89 for how fully 300 K excites the phonons, and times 0.88 for the rest: the current favours the states that scatter least, and the bands change within kT of the Fermi level. The rise with temperature and the value at 77 K are by Ziman's formula, which at 77 K lay 10 to 80% above the full Boltzmann equation in our tests.", "The mean free path isn't scaled to the converged plasma energy, and its convergence with the mesh for the Fermi surface wasn't checked. With an eighth of the points on the mesh for the Fermi surface, the resistivity comes out 1% lower, and the wire's differs by 1%. The full mesh's density of states is within 3% of the converged one. The phonons' own mesh wasn't refined. At q = (0, 0, 0.5) and q = (0.5, 0, 0.5) in the reciprocal axes of the cell that is given, where a distortion would double the primitive cell, the phonons are merely interpolated, so an instability there could be missed."]}, "run_times": {"this_property": ["r²SCAN single point, 2 runs (8 atoms): 5 s (128 k-points) and 5 s (1,024 k-points) on 4 vCPUs.", "r²SCAN relaxation (8 atoms, 432 k-points, 4 steps): 9 s on 4 vCPUs (Intel Xeon 6975P-C).", "r²SCAN DFPT electron–phonon coupling with its ground state, Boltzmann resistivity and Eliashberg equations (8 atoms, 432 k-points, 16-point q-mesh, 8,192-point fine k- and q-mesh): 9.3 min on 60 vCPUs (AMD EPYC).", "Together these used 9.3 vCPU-hours."]}}